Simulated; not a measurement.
{"series": "Ions by the loss of NMe2 from AlMeₙ(NMe2), in the gas", "what_changes": "the number of Me ligands, n", "about": "These values are gathered from the members' own records, and the series may have further members that aren't given here. A pair of members is compared in the methods that have both. The methods disagree on it if two put it in opposite orders, each by more than any stated margin, and it's otherwise too close to tell if one is within that margin. Signs are counted likewise. A percentage is null where the mean size is within the margin. Agreement between methods doesn't show that they're right.", "quantities": [{"quantity": "the threshold at 0 K of dissociative attachment, with the electron on what is lost, in eV", "methods_and_checks": ["A threshold is the least energy that an electron has to bring for the parts at rest, with no barrier or resonance calculated, and a negative one means that the step gives out energy. Single points in PySCF, in a triple-zeta basis with diffuse functions (quadruple zeta for CCSD(T)), on ωB97X-D3(BJ) structures, with a shared spin–orbit shift and, unless the value is vertical, zero-point energy. A member may never have been made. Each ion has the lowest form that any start reached. Other isomers weren't searched for, and may lie lower. Thresholds of attachment aren't checked against measurements."], "members": [{"member": "e⁻ + Al(NMe2) → Al + NMe2⁻", "ωB97M-V": 3.34, "PBE0-D3(BJ)": 3.2, "r²SCAN-D4": 3.13, "B2GP-PLYP-D3(BJ)": 3.31, "CCSD(T)": 3.3}, {"member": "e⁻ + AlMe(NMe2) → AlMe + NMe2⁻", "ωB97M-V": 1.75, "PBE0-D3(BJ)": 2.01, "r²SCAN-D4": 2.1, "B2GP-PLYP-D3(BJ)": 1.97, "CCSD(T)": 1.89}, {"member": "e⁻ + AlMe2(NMe2) → AlMe2 + NMe2⁻", "ωB97M-V": 3.68, "PBE0-D3(BJ)": 3.45, "r²SCAN-D4": 3.38, "B2GP-PLYP-D3(BJ)": 3.61, "CCSD(T)": 3.64}], "agreement": {"margin": 0.05, "all methods": {"on_each_member's_sign": {"agree": 3, "disagree": 0}, "on_each_pair's_order": {"agree": 3, "disagree": 0}}, "PBE0-D3(BJ) against ωB97M-V": {"on_each_member's_sign": {"agree": 3, "disagree": 0}, "on_each_pair's_order": {"agree": 3, "disagree": 0}, "mean_difference": -0.0367, "mean_absolute_difference_as_percent_of_the_mean_size": 7.2, "mean_absolute_difference_in_changes_between_members_as_percent_of_their_mean_size": 25.4}, "r²SCAN-D4 against ωB97M-V": {"on_each_member's_sign": {"agree": 3, "disagree": 0}, "on_each_pair's_order": {"agree": 3, "disagree": 0}, "mean_difference": -0.0533, "mean_absolute_difference_as_percent_of_the_mean_size": 9.8, "mean_absolute_difference_in_changes_between_members_as_percent_of_their_mean_size": 33.7}, "B2GP-PLYP-D3(BJ) against ωB97M-V": {"on_each_member's_sign": {"agree": 3, "disagree": 0}, "on_each_pair's_order": {"agree": 3, "disagree": 0}, "mean_difference": 0.04, "mean_absolute_difference_as_percent_of_the_mean_size": 3.6, "mean_absolute_difference_in_changes_between_members_as_percent_of_their_mean_size": 15.0}, "CCSD(T) against ωB97M-V": {"on_each_member's_sign": {"agree": 3, "disagree": 0}, "on_each_pair's_order": {"agree": 3, "disagree": 0}, "mean_difference": 0.02, "mean_absolute_difference_as_percent_of_the_mean_size": 2.5, "mean_absolute_difference_in_changes_between_members_as_percent_of_their_mean_size": 9.3}}}, {"quantity": "the threshold at 0 K of dissociative ionisation, in eV", "methods_and_checks": ["A threshold is the least energy that an electron has to bring for the parts at rest, with no barrier or resonance calculated, and a negative one means that the step gives out energy. Single points in PySCF, in a triple-zeta basis with diffuse functions (quadruple zeta for CCSD(T)), on ωB97X-D3(BJ) structures, with a shared spin–orbit shift and, unless the value is vertical, zero-point energy. A member may never have been made. Each ion has the lowest form that any start reached. Other isomers weren't searched for, and may lie lower. The check that follows covers only the members that are marked as within it. On 16 measured thresholds of dissociative ionisation (of halomethanes, three hydrides and three carbonyls), ωB97M-V is off by a mean of 0.25 eV (2.1%), which passes the limit of 3% that was set beforehand, as do its trends."], "members": [{"member": "e⁻ + Al(NMe2) → Al⁺ + NMe2 + 2 e⁻", "ωB97M-V": 9.46, "PBE0-D3(BJ)": 9.68, "r²SCAN-D4": 9.69, "B2GP-PLYP-D3(BJ)": 9.66, "CCSD(T)": 9.77}, {"member": "e⁻ + AlMe(NMe2) → AlMe⁺ + NMe2 + 2 e⁻", "ωB97M-V": 9.95, "PBE0-D3(BJ)": 10.05, "r²SCAN-D4": 10.05, "B2GP-PLYP-D3(BJ)": 10.11, "CCSD(T)": 10.25}, {"member": "e⁻ + AlMe2(NMe2) → AlMe2⁺ + NMe2 + 2 e⁻", "ωB97M-V": 10.14, "PBE0-D3(BJ)": 10.05, "r²SCAN-D4": 10.04, "B2GP-PLYP-D3(BJ)": 10.18, "CCSD(T)": 10.32}], "agreement": {"margin": 0.05, "all methods": {"on_each_member's_sign": {"agree": 3, "disagree": 0}, "on_each_pair's_order": {"agree": 2, "disagree": 0, "too_close_to_tell": 1}}, "PBE0-D3(BJ) against ωB97M-V": {"on_each_member's_sign": {"agree": 3, "disagree": 0}, "on_each_pair's_order": {"agree": 2, "disagree": 0, "too_close_to_tell": 1}, "mean_difference": 0.0767, "mean_absolute_difference_as_percent_of_the_mean_size": 1.4, "mean_absolute_difference_in_changes_between_members_as_percent_of_their_mean_size": 45.6}, "r²SCAN-D4 against ωB97M-V": {"on_each_member's_sign": {"agree": 3, "disagree": 0}, "on_each_pair's_order": {"agree": 2, "disagree": 0, "too_close_to_tell": 1}, "mean_difference": 0.0767, "mean_absolute_difference_as_percent_of_the_mean_size": 1.5, "mean_absolute_difference_in_changes_between_members_as_percent_of_their_mean_size": 48.5}, "B2GP-PLYP-D3(BJ) against ωB97M-V": {"on_each_member's_sign": {"agree": 3, "disagree": 0}, "on_each_pair's_order": {"agree": 3, "disagree": 0}, "mean_difference": 0.133, "mean_absolute_difference_as_percent_of_the_mean_size": 1.4, "mean_absolute_difference_in_changes_between_members_as_percent_of_their_mean_size": 23.5}, "CCSD(T) against ωB97M-V": {"on_each_member's_sign": {"agree": 3, "disagree": 0}, "on_each_pair's_order": {"agree": 3, "disagree": 0}, "mean_difference": 0.263, "mean_absolute_difference_as_percent_of_the_mean_size": 2.7, "mean_absolute_difference_in_changes_between_members_as_percent_of_their_mean_size": 19.1}}}, {"quantity": "the threshold at 0 K of dissociative attachment, with the electron on what remains, in eV", "methods_and_checks": ["A threshold is the least energy that an electron has to bring for the parts at rest, with no barrier or resonance calculated, and a negative one means that the step gives out energy. Single points in PySCF, in a triple-zeta basis with diffuse functions (quadruple zeta for CCSD(T)), on ωB97X-D3(BJ) structures, with a shared spin–orbit shift and, unless the value is vertical, zero-point energy. A member may never have been made. Each ion has the lowest form that any start reached. Other isomers weren't searched for, and may lie lower. Thresholds of attachment aren't checked against measurements."], "members": [{"member": "e⁻ + Al(NMe2) → Al⁻ + NMe2", "ωB97M-V": 3.48, "PBE0-D3(BJ)": 3.09, "r²SCAN-D4": 2.95, "B2GP-PLYP-D3(BJ)": 3.47, "CCSD(T)": 3.37}, {"member": "e⁻ + AlMe2(NMe2) → AlMe2⁻ + NMe2", "ωB97M-V": 3.22, "PBE0-D3(BJ)": 3.08, "r²SCAN-D4": 3.06, "B2GP-PLYP-D3(BJ)": 3.27, "CCSD(T)": 3.17}], "agreement": {"margin": 0.05, "all methods": {"on_each_member's_sign": {"agree": 2, "disagree": 0}, "on_each_pair's_order": {"agree": 0, "disagree": 1}}, "PBE0-D3(BJ) against ωB97M-V": {"on_each_member's_sign": {"agree": 2, "disagree": 0}, "on_each_pair's_order": {"agree": 0, "disagree": 0, "too_close_to_tell": 1}, "mean_difference": -0.265, "mean_absolute_difference_as_percent_of_the_mean_size": 7.9, "mean_absolute_difference_in_changes_between_members_as_percent_of_their_mean_size": 96.2}, "r²SCAN-D4 against ωB97M-V": {"on_each_member's_sign": {"agree": 2, "disagree": 0}, "on_each_pair's_order": {"agree": 0, "disagree": 1}, "mean_difference": -0.345, "mean_absolute_difference_as_percent_of_the_mean_size": 10.3, "mean_absolute_difference_in_changes_between_members_as_percent_of_their_mean_size": 142.3}, "B2GP-PLYP-D3(BJ) against ωB97M-V": {"on_each_member's_sign": {"agree": 2, "disagree": 0}, "on_each_pair's_order": {"agree": 1, "disagree": 0}, "mean_difference": 0.02, "mean_absolute_difference_as_percent_of_the_mean_size": 0.9, "mean_absolute_difference_in_changes_between_members_as_percent_of_their_mean_size": 23.1}, "CCSD(T) against ωB97M-V": {"on_each_member's_sign": {"agree": 2, "disagree": 0}, "on_each_pair's_order": {"agree": 1, "disagree": 0}, "mean_difference": -0.08, "mean_absolute_difference_as_percent_of_the_mean_size": 2.4, "mean_absolute_difference_in_changes_between_members_as_percent_of_their_mean_size": 23.1}}}]}